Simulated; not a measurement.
{"formula": "Ca2Ag4Zn3Ga", "space_group": "P-4m2", "property": "plasma frequency and Fermi velocity", "method": {"name": "r²SCAN", "program": "The DFT code and BoltzTraP2 26.3.1", "known_error": "In our tests on 28 metals, its plasma frequencies missed the measured ones by 13% in the median and were mostly too high, most of all in the magnets Fe and FeSn, at 1.7 and 2.6 times the measured."}, "notes": ["BoltzTraP2 interpolated the bands from 654 irreducible k-points. The sums over the Fermi surface are at 300 K, without spin–orbit coupling. The plasma frequency is Drude's, unscreened. All electrons are taken to have one mean free path λ, which isn't calculated. Correlations that make electrons heavier are left out."], "structure": {"cell": {"a": 4.244, "c": 11.267}, "sites": [["Ca", "2g", 0, 0.5, 0.2543], ["Ag", "1a", 0, 0, 0], ["Ag", "1b", 0.5, 0.5, 0], ["Ag", "2g", 0, 0.5, 0.6388], ["Zn", "1c", 0.5, 0.5, 0.5], ["Zn", "2g", 0, 0.5, 0.8641], ["Ga", "1d", 0, 0, 0.5]], "relaxed_in": "r²SCAN", "starting_structure": "a calculated one from the Alexandria database"}, "values": {"plasma_frequency_eV": 5.72, "rms_fermi_velocity_1e5_m_per_s": 7.24, "resistivity_times_mean_free_path_1e-16_ohm_m2": 11.7, "lowest_plasma_frequency_eV": 4.94, "highest_plasma_frequency_eV": 6.08, "resistivity_times_mean_free_path_along_best_axis_1e-16_ohm_m2": 10.2, "resistivity_times_mean_free_path_along_worst_axis_1e-16_ohm_m2": 16.7}, "ground_state": {"method": "r²SCAN", "program": "dft", "energy_above_hull_meV_per_atom": 75, "magnetic_order": "none"}, "notes_on_the_results": {"notes": ["The plasma frequency is 6.08 eV in the ab plane and 4.94 along c, with a root mean square of 5.72. On their own k-mesh, these sums have 0.48 states per eV and atom at the Fermi level.", "The resistivity times λ is 10.2 × 10⁻¹⁶ Ω m² in the ab plane and 16.7 along c, with a harmonic mean of 11.7."]}, "run_times": {"this_property": ["r²SCAN single point with band energies (10 atoms, 256 k-points, bands at 50 k-points): 25 s on 4 vCPUs (AMD EPYC).", "r²SCAN single point with band energies, 6 runs (10 atoms, 256 k-points): from 10 s (bands at 105 k-points) to 42 s (bands at 654 k-points) on 16 vCPUs, summing to 2.8 min.", "BoltzTraP2, band interpolation and Boltzmann transport, 4 runs (10 atoms): from 7 s (9 bands, 50 irreducible k-points) to 17 s (10 bands, 654 irreducible k-points) on 4 vCPUs (Intel Xeon), summing to 51 s.", "Together these used 50 vCPU-minutes."]}}